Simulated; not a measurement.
{"film": "amorphous In–Ga oxide (In:Ga = 1:1)", "defect": "one H in an oxygen vacancy", "method": "Plane-wave PAW DFT in VASP 6.6.1, with the potentials In_d, Ga_d_GW, Zn, O and H, at 450 eV, in a periodic amorphous cell of about 72 metal atoms, made self-consistent at the one k-point (¼, ¼, ¼). Each run begins with a rough one in PBEsol, which in a charged cell gives a BRMIX warning, as it starts from neutral atoms. Every run is a single point at a structure that r²SCAN relaxed in our DFT code, in a cell that a learned potential had quenched. A defect's structure is a minimum from a search about one site. It needn't be the lowest there, nor its charge the stable one. The cell has one defect for about 100 O, and a uniform background cancels any charge. Its O are matched to the perfect film's by the least movement, which also names any vacant site, and a distance from the defect is from the nearest of that site and its H. r²SCAN and LAK are meta-GGAs, and HSE06 is a screened hybrid. A quadrupole coupling, as NMR sees it, is C_Q = eQV_zz/h, where V_zz is the largest principal value in size of the electric field gradient at the nucleus, with the atoms at rest and no spin. η is that tensor's asymmetry, from 0 to 1, and near 1 the sign of C_Q means little. Q is 2.85783 for ²H, −25.58 for ¹⁷O, 772 for ¹¹⁵In, 107 for ⁷¹Ga and 122 for ⁶⁷Zn, in mb (Pyykkö, Mol. Phys. 116, 1328, 2018), the last good to 8%. The cores are frozen, so their polarisation is left out. The atoms described are any H, any hydroxyl's O, the nearest metal to any H on metal and, where electrons are trapped, the nearby metal or pair of metals whose spheres gain most s electrons in r²SCAN. Beside an H, those must also match the metals that hold the electrons in our DFT code. If that leaves no O or no metal, the most changed one is added, which is that within 4 Å whose 1s level the defect moves most, up or down. In, Ga and Zn count as bonded to O within 2.65, 2.35 and 2.5 Å, and to H within 2.45, 2.2 and 2.25, and H to O within 1.3.", "film's_making": "The film is modelled by 8 cubic, periodic and stoichiometric cells of 180 atoms, with no surface and no hydrogen of their own. A learned potential cooled each from a melt, at 10 K/ps from 1,900 to 700 K, at no pressure. r²SCAN relaxed the cells to zero pressure, though a cube keeps a shear stress of about 1 GPa, and aged them: it put a vacancy (neutral, and +2) or a proton at each O, or a hydride beside each metal atom, relaxed, undid that and relaxed again, and kept any form that was over 0.04 eV lower with no O–O or metal–metal bond. A wider search can still find lower ones. A sputtered or ALD film isn't made so, and its structure may differ.", "known_errors": "Against PySCF's r²SCAN with all electrons in 11 small molecules, the gradients at In, Ga and Zn were on average 10 to 12% too small with the usual potentials, and 2 to 4% with semicore ones, which free the next s and p shells. With either they were about 4% too small at O, and 3% too large at H. In four cells of amorphous InGaZnO₄, semicore potentials raised In's by 10%, Ga's by 9% and Zn's by 4%. No value here is corrected for that. In five defects' cells with the usual potentials, a cutoff of 600 eV or four k-points moved an element's in r²SCAN by under 1% on average. No larger cell was tried, and no second code has repeated a film.", "lab_check": "Against seven measured couplings of Zn, Ga and O in crystalline oxides and hydroxides, r²SCAN's median miss was 20%, which misses our bar of 15%, LAK's 20% and HSE06's 18%. r²SCAN's were 20 to 26% too small at three Ga, 43% at the one Zn, and up to 17% too large at three O. With semicore potentials, which we tried afterwards, its median miss was 18%. We found none at In or H, or in a film.", "series": "Quadrupole couplings: single H atoms in oxygen vacancies in amorphous In–Ga oxide (In:Ga = 1:1)", "cell": {"name": "cell 4, site 131", "atoms_with_no_defect": "In36 Ga36 O108", "side_Å": 13.31, "film's_density_g/cm³": 6.02}, "charge": "+1", "hydrogen_is": "H on metal", "metals_about_the_vacant_site_in_the_perfect_film": "In2Ga", "atoms_within_4_Å_of_the_defect_or_described_below,_by_their_numbers_in_this_cell,_xyz_in_Å": "the vacant site: -0.17 0.52 -0.19; H 179: 0.00 0.00 0.00; In 29: 0.48 1.48 1.25; In 7: -1.71 -0.69 0.38; O 127: -0.53 2.56 -0.62; O 100: -1.13 0.32 2.29; O 103: 2.38 1.59 0.38; Ga 51: 0.04 2.39 -2.33; O 150: -3.05 0.59 -0.98; O 131: 2.59 -1.13 -0.97; O 140: -1.66 -2.47 -0.80; O 114: -0.24 -1.04 -3.01; O 109: 1.52 1.42 -2.75; O 115: -1.05 -2.53 1.72; O 121: -0.48 3.07 2.14; Ga 48: 3.48 0.37 -0.43; In 14: 1.88 -0.71 -2.92; O 148: -1.24 1.74 -3.51; O 90: 1.26 -1.59 3.16; Ga 46: -1.79 3.96 -0.38; Ga 47: -1.31 -2.50 -2.57; In 10: 0.37 -3.76 0.84; In 35: -0.81 -1.49 3.50; O 80: 1.76 1.49 3.20; O 139: -3.02 3.11 0.77; In 31: -2.27 2.14 2.77", "about_this_form": ["The film doesn't go back once this defect is undone, so its changes include a lasting rearrangement."], "nuclei": [{"nucleus": "²H of atom 179", "is": "an H on metal", "neighbours_(and_how_many_O_each_metal_has)": "In at 1.88 Å (5 O), In at 2.00 Å (5 O); nearest O at 2.58 and 2.69 Å", "C_Q_MHz": {"r²SCAN": 0.038, "LAK": 0.04, "HSE06": 0.04}, "η": {"r²SCAN": 0.67, "LAK": 0.66, "HSE06": 0.66}}, {"nucleus": "¹⁷O of atom 150", "is": "the most changed O within 4 Å", "neighbours_(and_how_many_O_each_metal_has)": "In at 2.10 Å (5 O), In at 2.22 Å (6 O), In at 2.30 Å (5 O), In at 2.35 Å (6 O)", "from_the_defect_Å": 2.99, "in_the_perfect_film": "In at 2.06 Å (5 O), In at 2.08 Å (6 O), In at 2.14 Å (6 O)", "moved_from_there_Å": 0.31, "in_the_perfect_film_in_r²SCAN": {"C_Q_MHz": 4.04, "η": 0.07}, "C_Q_MHz": {"r²SCAN": 1.75, "LAK": 1.61, "HSE06": 1.84}, "η": {"r²SCAN": 0.7, "LAK": 0.76, "HSE06": 0.69}}, {"nucleus": "¹¹⁵In of atom 7", "is": "the nearest metal to an H on metal", "neighbours": "O at 2.13, 2.13, 2.24, 2.30 and 2.37 Å; H at 1.88 Å; nearest metal In at 3.15 Å", "from_the_defect_Å": 1.88, "in_the_perfect_film": "O at 2.10, 2.12, 2.14, 2.14, 2.31 and 2.36 Å; nearest metal In at 3.08 Å", "moved_from_there_Å": 0.13, "in_the_perfect_film_in_r²SCAN": {"C_Q_MHz": -179, "η": 0.29}, "C_Q_MHz": {"r²SCAN": 221, "LAK": 219, "HSE06": 231}, "η": {"r²SCAN": 0.96, "LAK": 0.97, "HSE06": 0.97}}], "other_atoms_within_4_Å": {"columns": "the atom (and its neighbours), its distance from the defect in Å, C_Q in MHz in the perfect film in r²SCAN, the same here in r²SCAN, LAK and HSE06, and η here in r²SCAN", "rows": ["In 29 (5 O and 1 H, was 5 O) 1.85 254 -239 -236 -249 0.89", "O 127 (InGa2, was Ga3) 2.11 6.26 5.50 5.16 5.71 0.30", "O 100 (In4) 2.58 -1.72 -2.31 -2.16 -2.45 0.45", "O 103 (InGa2) 2.82 5.71 6.02 5.61 6.24 0.27", "Ga 51 (4 O) 2.85 12.8 -18.6 -18.6 -19.4 0.68", "O 131 (In2Ga) 2.99 4.24 4.48 4.13 4.71 0.59", "O 140 (In2Ga) 3.08 4.74 4.09 3.83 4.32 0.67", "O 114 (InGa2) 3.19 5.44 5.41 5.01 5.64 0.37", "O 109 (In2Ga) 3.20 5.23 5.28 4.90 5.53 0.52", "O 115 (In4) 3.23 -3.30 -3.59 -3.36 -3.74 0.61", "O 121 (In3) 3.47 5.52 5.39 5.01 5.67 0.39", "Ga 48 (4 O) 3.52 5.3 -4.0 -3.9 -4.1 0.56", "In 14 (6 O) 3.55 -141 -130 -128 -138 0.41", "O 148 (InGa2) 3.70 5.72 4.68 4.30 4.92 0.44", "O 90 (InGa2) 3.75 2.87 3.65 3.23 3.94 0.45", "Ga 46 (5 O, was 4 O) 3.80 -19.0 18.0 18.1 18.5 0.70", "Ga 47 (4 O) 3.81 -14.0 -10.8 -10.8 -11.2 0.54", "In 10 (4 O) 3.87 -318 -285 -282 -302 0.95", "In 35 (5 O) 3.89 237 214 212 224 0.93", "O 80 (In2Ga) 3.95 5.54 5.77 5.34 6.03 0.27", "O 139 (In3Ga, was In2Ga) 3.97 2.75 -2.22 -2.11 -2.32 0.15", "In 31 (6 O) 3.97 211 239 237 250 0.42"]}, "run_times": ["r²SCAN ground state, with core levels and field gradients, in VASP, 2 runs (180 atoms): 758 to 800 s each on 16 vCPUs (AMD EPYC).", "LAK ground state, with core levels and field gradients, in VASP (180 atoms): 996 s on 16 vCPUs (Intel Xeon).", "HSE06 ground state, with core levels and field gradients, in VASP (180 atoms): 3,857 s on 16 vCPUs (AMD EPYC)."]}